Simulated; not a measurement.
{"formula": "Y4Pd2In5", "space_group": "P2/m", "property": "relaxed structure and formation energy", "method": {"name": "r²SCAN", "program": "dft", "known_error": "On alloys and other crystals with few anions or none in our tests, it missed measured formation enthalpies by 0.05 eV per atom and volumes by 1.5% on average. Its competing phases and elements may have used any of our builds. Put on one zero, their energies agreed within 0.13 meV per atom in nine of ten, but about one magnetic run in fifty ended in another state."}, "notes": ["A learned potential took the relaxation's first steps, and DFT finished it. No distortion of lower symmetry was looked for, except any that an order of spins or orbitals brings, so the crystal may be unstable against one.", "The hull is built from a list of measured and predicted phases of these elements, in the same method. Most of those were relaxed by a learned potential and then loosely by DFT, which in a few left the potential's cell as it was.", "In our tests the cohesive energies of 22 transition metals missed by 0.4 eV per atom on average, and a compound carries its elements' errors in proportion.", "The states at the Fermi level are averaged over about 0.1 eV.", "A label such as Y1 counts that element's sites, in the structure's order.", "The formation energy is relative to hcp Y (ferromagnetic in r²SCAN, unlike the real metal; the moments lower that metal by about 40 meV per Y atom), fcc Pd (ferromagnetic in r²SCAN, unlike the real metal; the moments lower that metal by about 10 meV per Pd atom) and tetragonal In.", "Our list of phases has no other structure of this formula, so none was compared."], "values": {"formation_energy_eV_per_atom": -0.721, "energy_above_hull_meV_per_atom": 67, "cohesive_energy_eV_per_atom": 4.05, "band_gap_eV": 0.0, "states_at_fermi_level_per_eV_per_atom": 0.57, "unenhanced_sommerfeld_coefficient_mJ_per_K2_per_mol_of_atoms": 1.35, "density_g_per_cm3": 7.08, "volume_Å3_per_atom": 24.36, "magnetic_order": "none", "dimensions_of_bonding": 3, "is_polar": false, "nearest_neighbours_Å": {"Pd–Pd": 2.81, "Pd–In": 2.88, "Y–Pd": 2.88, "In–In": 2.99}, "neighbours": {"Y1": "4 Pd (2 at 2.96 and 2 at 2.99 Å), 6 In (2 at 3.32 and 4 at 3.33 Å) and 2 Y at 3.60 Å", "Y2": "2 Pd at 2.88 Å (77° apart), 8 In at 3.24 to 3.37 Å and 2 Y at 3.60 Å", "Pd": "1 Pd at 2.81 Å, 2 In at 2.88 and 2.92 Å and 6 Y (2 at 2.88, 2 at 2.96 and 2 at 2.99 Å)", "In1": "6 In (2 at 2.99, 2 at 3.07 and 2 at 3.60 Å) and 4 Y at 3.28 Å", "In2": "1 Pd at 2.92 Å, 5 In (2 at 3.07 to 3.16 and 3 at 3.60 to 3.70 Å) and 6 Y (2 at 3.32, 2 at 3.33 and 2 at 3.36 Å)", "In3": "1 Pd at 2.88 Å, 4 In (1 at 2.99, 1 at 3.16 and 2 at 3.60 Å) and 6 Y (2 at 3.24, 2 at 3.33 and 2 at 3.37 Å)"}, "lowest_mixture_of_other_formulas": [{"formula": "Y3Pd2In4", "space_group": "P-6", "share_of_atoms": 0.515, "formation_energy_eV_per_atom": -0.817, "structure_is_by_analogy": true}, {"formula": "Y3PdIn5", "space_group": "P-62m", "share_of_atoms": 0.242, "formation_energy_eV_per_atom": -0.725, "structure_is_by_analogy": true}, {"formula": "Y11Pd4In9", "space_group": "Cmmm", "share_of_atoms": 0.242, "formation_energy_eV_per_atom": -0.788, "structure_is_by_analogy": true}], "energy_above_that_mixture_meV_per_atom": 67}, "structure": {"cell": {"a": 7.672, "b": 3.604, "c": 9.72, "beta": 94.47}, "sites": [["Y", "2m", 0.2686, 0, 0.5586], ["Y", "2m", 0.3249, 0, 0.139], ["Pd", "2n", 0.4292, 0.5, 0.3621], ["In", "1b", 0, 0.5, 0], ["In", "2n", 0.0489, 0.5, 0.3167], ["In", "2n", 0.3233, 0.5, 0.8465]], "relaxed_in": "r²SCAN", "before_relaxation": {"source": "a calculated one from the Alexandria database", "space_group": "P2/m", "cell": {"a": 7.717, "b": 3.645, "c": 9.715, "beta": 94.49}, "sites": [["Y", "2m", 0.2714, 0, 0.5612], ["Y", "2m", 0.3206, 0, 0.1402], ["Pd", "2n", 0.4273, 0.5, 0.3618], ["In", "1b", 0, 0.5, 0], ["In", "2n", 0.047, 0.5, 0.3211], ["In", "2n", 0.3271, 0.5, 0.8492]]}}, "notes_on_the_results": {"notes": ["No lower state came from starting with parallel or opposed spins."]}, "run_times": {"relaxation_and_ground_state": ["The learned potential PET-MAD, first guess at the structure, which DFT may not use (11 atoms): 18 s on 4 vCPUs (AMD EPYC).", "r²SCAN single point, 3 runs (11 atoms): from 8 s (120 k-points, light settings) to 15 s (48 k-points, spin-polarised) on 4 vCPUs (AMD EPYC), summing to 32 s.", "r²SCAN single point, 9 runs: from 6 s to 22 s (both of those: 11 atoms, 120 k-points, spin-polarised, light settings) on 16 vCPUs, summing to 2.1 min.", "r²SCAN relaxation (11 atoms, 144 k-points, 5 steps): 15 s on 16 vCPUs (Intel Xeon).", "r²SCAN single point with band energies (11 atoms, 160 k-points, bands at 253 k-points): 24 s on 16 vCPUs (Intel Xeon).", "Together these used 47 vCPU-minutes."]}}